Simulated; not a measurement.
{"formula": "Rb3Np3TiS8", "space_group": "R-3m", "property": "Bader charges", "method": {"name": "r²SCAN+rVV10, with Bader's analysis of the density", "program": "our DFT code", "known_error": "In our tests on over 100 crystals, our DFT code's and VASP's mean charges of an element differed by 0.01 e in the median, and by about 0.3 e at most, in perchlorates, where our DFT code's match a calculation with all the electrons."}, "notes": ["Sites are numbered by element in the order of the structure's list, and are given only where an element's atoms differ by 0.05 e or more.", "A Bader charge is not an oxidation state: in a salt it's usually smaller, and in an alloy it also counts how the atoms share the space.", "Our own script averages the atoms' charges, and gives any maximum of the density on a bond between two like atoms of a non-metal or metalloid to those atoms.", "Electrons between the atoms, as in an electride, count as an atom's unless the density has a maximum there.", "The values leave out spin–orbit coupling.", "The remaining notes are on the crystal's structure and ground state.", "A partly filled 5f shell has several states in r²SCAN, and a calculation can end in one that is up to 0.1 eV per atom above the lowest, with another gap and another ranking of the magnetic orders.", "The ground state's moments on neptunium are the spins alone, without the orbital moments that spin–orbit coupling brings. The real moments on neptunium, and their order, may be quite different, or they may vanish.", "r²SCAN puts the filled 5f levels of neptunium too high and the empty ones too low, which can close a gap, and then makes its magnetic order unreliable.", "r²SCAN+rVV10 can give a metal moments that are too large, or that the real one lacks, and can choose the wrong order."], "caution": "The crystal's structure or ground state is in some doubt; see the notes after the results.", "structure": {"cell": {"a": 7.976, "c": 23.254}, "sites": [["Rb", "9d", 0.5, 0, 0.5], ["Np", "9e", 0.5, 0, 0], ["Ti", "3a", 0, 0, 0], ["S", "6c", 0, 0, 0.2669], ["S", "18h", 0.1523, 0.8477, 0.0605]], "relaxed_in": "r²SCAN+rVV10", "starting_structure": "a calculated one from the Alexandria database"}, "values": {"mean_charges_e": {"Rb": 0.81, "Np": 1.9, "Ti": 1.84, "S": -1.25}, "charges_of_unlike_sites_e": {"S1": -1.29, "S2": -1.23}, "mean_basin_volumes_Å3": {"Rb": 27.7, "Np": 20.8, "Ti": 9.9, "S": 31.6}}, "ground_state": {"method": "r²SCAN+rVV10", "program": "our DFT code", "energy_above_hull_meV_per_atom": 56, "magnetic_order": "ferrimagnetic"}, "notes_on_the_results": {"notes": ["The basins leave out 4% of the cell, where the density is under 0.001 electrons per bohr³.", "The remaining notes are on the crystal's structure and ground state.", "The Ti ions lie on a symmetry axis and, by a rough count from the net moment, may have their d level partly filled, and no run started from a Jahn–Teller distortion that alternates from ion to ion. So r²SCAN+rVV10 could have missed a gap that needs such a distortion, or an order of the orbitals or charges.", "In its magnetic order, a distortion shifts atoms by up to 0.01 Å, which is averaged out in the structure that is given.", "The ground state's bands, in r²SCAN+rVV10, touch or overlap only slightly, and that functional can close a real gap.", "Spin–orbit coupling takes the ground state's density of states at the Fermi level from 0.16 to 0.10 per eV per atom."]}, "run_times": {"this_property": ["Our DFT code, r²SCAN+rVV10 single point with Bader charges (30 atoms, 128 k-points, spin-polarised): 14 min on 16 vCPUs (Intel Xeon)."]}}